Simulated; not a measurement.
{"formula": "ZnS2", "space_group": "Pa-3", "property": "the band gap in LAK, TASK, mTASK or HLE17, semilocal stand-ins for a hybrid", "method": {"name": "a meta-GGA made for gaps, starting from the crystal as relaxed in r²SCAN", "program": "VASP 6.6.1", "settings": {"functional": "mTASK"}, "run_in": "mTASK", "in_general": "Each meta-GGA is self-consistent on the ground state's structure and magnetic order, without spin–orbit coupling. Against measured gaps, our mean signed errors for s–p semiconductors and for insulators over 4.5 eV were: TASK +0.1 and −0.5 eV, mTASK +0.4 and +0.5, LAK −0.2 and −2.4, HLE17 −0.3 and −1.7, and r²SCAN −0.6 and −2.5. All were low for oxides with empty d shells, and TASK averaged −0.7 in oxides and fluorides. VASP gives the levels, and our own scripts find the band edges. Any check in GPAW calls Libxc through a wrapper of our own for LAK and HLE17, and makes some of its PAW files afresh."}, "structure": {"cell": {"a": 5.949}, "sites": [["Zn", "4a", 0, 0, 0], ["S", "8c", 0.3994, 0.3994, 0.3994]], "relaxed_in": "r²SCAN", "starting_structure": "a calculated one from the Materials Project"}, "values": {"band_gap_in_mTASK_in_eV": 2.59, "excess_of_the_least_direct_gap_over_the_band_gap_in_mTASK_in_eV": 0.06}, "notes_on_the_results": {"notes": ["Band gap in mTASK, by VASP, on the structure that r²SCAN gave: 2.59 eV, indirect, from Γ to a point near k = (0.24, 0.24, 0.24). The least direct gap is 2.65 eV, at Γ. Here k is in the reciprocal axes of the conventional cell.", "Band gap in r²SCAN itself, by our DFT code in the ground state: 1.81 eV, indirect, from Γ to a point near k = (0.23, 0.23, 0.23)."]}, "run_times": {"this_calculation": ["VASP, mTASK ground state and band-edge search (12 atoms, 54 k-points): 2.2 min on 16 vCPUs (AMD EPYC)."]}}